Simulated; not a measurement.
{"formula": "NpCd11", "space_group": "Pm-3m", "property": "relaxed structure and formation energy", "method": {"name": "r²SCAN", "program": "dft", "known_error": "On compounds of Pa to Cm in our tests, with or without rVV10, it missed over 50 measured formation enthalpies by 0.07 to 0.08 eV per atom and 147 volumes by 2.2% on average. Its competing phases and elements may have used any of our builds. Put on one zero, their energies agreed within 0.13 meV per atom in nine of ten, but about one magnetic run in fifty ended in another state."}, "notes": ["A learned potential took the relaxation's first steps, and DFT finished it. No distortion of lower symmetry was looked for, except any that an order of spins or orbitals brings, so the crystal may be unstable against one.", "The hull is built from a list of measured and predicted phases of these elements, in the same method. Most of those were relaxed by a learned potential and then loosely by DFT, which in a few left the potential's cell as it was.", "In our tests the cohesive energies of Th to Cm missed by up to 1 eV per atom.", "The states at the Fermi level are averaged over about 0.1 eV.", "A label such as Cd1 counts that element's sites, in the structure's order.", "The formation energy is relative to α-Np and hcp Cd.", "Our list of phases has no other structure of this formula, so none was compared.", "A partly filled 5f shell has several states in r²SCAN, and a calculation can end in one that is up to 0.1 eV per atom above the lowest, with another gap and another ranking of the magnetic orders. In our tests, r²SCAN's volumes for metals with moments on uranium, plutonium or americium ran from 6% too small to 15% too large.", "The moments on neptunium are the spins alone, without the orbital moment, which opposes the spin and is usually as large or larger. The real moments on neptunium, and their order, may be quite different, and in many such metals they vanish.", "Neptunium has no stable isotope, so this crystal is radioactive.", "Spin–orbit coupling, which is left out, splits the 5f bands of neptunium, and DFT can miss strong correlation in them, so the real states at the Fermi level may be quite different.", "r²SCAN can give a metal moments that are too large, or that the real one lacks, and can choose the wrong order."], "structure": {"cell": {"a": 9.325}, "sites": [["Np", "3c", 0, 0.5, 0.5], ["Cd", "1a", 0, 0, 0], ["Cd", "8g", 0.3432, 0.3432, 0.3432], ["Cd", "12i", 0, 0.2345, 0.2345], ["Cd", "12j", 0.5, 0.1554, 0.1554]], "relaxed_in": "r²SCAN", "before_relaxation": {"source": "a calculated one from the Materials Project", "space_group": "Pm-3m", "cell": {"a": 9.449}, "sites": [["Np", "3c", 0, 0.5, 0.5], ["Cd", "1a", 0, 0, 0], ["Cd", "8g", 0.3445, 0.3445, 0.3445], ["Cd", "12i", 0, 0.2345, 0.2345], ["Cd", "12j", 0.5, 0.1552, 0.1552]]}}, "values": {"formation_energy_eV_per_atom": -0.103, "energy_above_hull_meV_per_atom": 0, "cohesive_energy_eV_per_atom": 1.45, "band_gap_eV": 0.0, "states_at_fermi_level_per_eV_per_atom": 0.28, "unenhanced_sommerfeld_coefficient_mJ_per_K2_per_mol_of_atoms": 0.66, "density_g_per_cm3": 9.05, "volume_Å3_per_atom": 22.53, "magnetic_order": "antiferromagnetic", "kind_of_order_is_decided_in_this_method": true, "net_moment_μB_per_formula_unit": 0.0, "dimensions_of_bonding": 3, "is_polar": false, "nearest_neighbours_Å": {"Cd–Cd": 2.88, "Np–Cd": 3.5}, "neighbours": {"Np": "20 Cd (4 at 3.50, 8 at 3.53 and 8 at 3.81 Å)", "Cd1": "12 Cd at 3.09 Å [cuboctahedron]", "Cd2": "9 Cd (3 at 2.88, 3 at 2.93 and 3 at 3.51 Å) and 3 Np at 3.81 Å", "Cd3": "11 Cd (4 at 2.96, 5 at 3.09 and 2 at 3.51 Å) and 1 Np at 3.50 Å", "Cd4": "8 Cd (2 at 2.88, 2 at 2.90 and 4 at 2.96 Å) and 2 Np at 3.53 Å"}, "lowest_mixture_of_other_formulas": [{"formula": "Cd", "share_of_atoms": 0.597}, {"formula": "Np6Cd23", "space_group": "Fm-3m", "share_of_atoms": 0.403, "formation_energy_eV_per_atom": -0.127, "structure_is_by_analogy": true}], "energy_above_that_mixture_meV_per_atom": -52}, "notes_on_the_results": {"notes": ["The relaxed crystal is itself among the listed phases, one from the Materials Project, and the Materials Project or the COD lists a sample in its space group.", "A further run with spin–orbit coupling didn't finish."]}, "run_times": {"relaxation_and_ground_state": ["The learned potential PET-OMat, first guess at the structure, which DFT may not use (36 atoms): 8 s on 4 vCPUs (Intel Xeon).", "r²SCAN single point, 6 runs (spin-polarised): from 55 s (36 atoms, 3×3×3 k-mesh) to 29 min (72 atoms, 32 k-points, light settings) on 16 vCPUs (Intel Xeon), summing to 37 min.", "r²SCAN single point (72 atoms, 54 k-points, spin-polarised): 26 min on 32 vCPUs (Intel Xeon).", "r²SCAN relaxation (36 atoms, 54 k-points, spin-polarised, 5 steps): 7.3 min on 16 vCPUs (Intel Xeon).", "r²SCAN single point with band energies (72 atoms, 54 k-points, bands at 92 k-points, spin-polarised): 1.9 h on 32 vCPUs (Intel Xeon).", "r²SCAN single point with density of states (72 atoms, 16 k-points, 128-point k-mesh for the density of states, spin-polarised): 29 min on 16 vCPUs (AMD EPYC).", "r²SCAN+SOC single point with density of states, unfinished (72 atoms, 16 k-points, 128-point k-mesh for the density of states): 5.0 h on 32 vCPUs (Intel Xeon).", "Together these used 254 vCPU-hours."]}}